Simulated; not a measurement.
{"formula": "Rb2ZrF6", "space_group": "P-3m1", "property": "the electronic and static permittivities, Born charges and optical vibrations at Γ", "method": {"name": "the dielectric response, starting from the crystal as relaxed in PBE0", "program": "our DFT code", "run_in": "PBE0", "as_run": ["Our DFT code calculated the response to a field and the vibrations at Γ by perturbation theory in PBE0, for the relaxed crystal."], "by_quantity": ["birefringence: PBE0, of the electrons alone, at long wavelengths; in size", "refractive index: PBE0, of the electrons alone, at long wavelengths"], "in_general": "Perturbation theory gives the electronic permittivity and, except in most magnets, the Born charges. Where it can't take the ground state's functional, another stands in. Harmonic vibrations give the ions' part. Against measurements, r²SCAN's electronic permittivity was typically 5% off (HSE06's 2%), at worst 31% high or 66% low, and the top frequency 3%. Across 120 crystals, r²SCAN's static permittivity was typically 4% off below 20, and 21% above. Our DFT code gives the electrons' response and force constants. A repeat uses VASP. Our own scripts take slopes where runs give only forces or Berry phases, impose symmetry and sum rules, find the modes, and apply Gonze and Lee's formulas."}, "notes": ["Our DFT code calculated the response to a field and the vibrations at Γ by perturbation theory in PBE0, for the relaxed crystal."], "caution": "Some of these results are doubtful; see the notes after them.", "values": {"electronic_permittivity": 2.04, "static_permittivity": 10.0, "refractive_index": 1.429, "birefringence": 0.015, "lowest_optical_vibration_at_Γ_in_cm⁻¹": -19, "highest_vibration_at_Γ_without_the_longitudinal_shift_in_cm⁻¹": 579, "highest_vibration_at_Γ_with_the_longitudinal_shift_in_cm⁻¹": 579}, "structure": {"cell": {"a": 6.21, "c": 4.874}, "sites": [["Rb", "2d", "1/3", "2/3", 0.3133], ["Zr", "1a", 0, 0, 0], ["F", "6i", 0.1564, 0.8436, 0.7741]], "relaxed_in": "PBE0", "starting_structure": "a measured one from the Crystallography Open Database"}, "notes_on_the_results": {"notes": ["Electronic permittivity ε∞, with the ions held: 2.06 in the plane of a and b and 2.01 along c, with a mean of 2.04. Well below the gap and above the vibrations, the mean gives a refractive index of 1.429, and the birefringence is 0.015, with the lower index for a field along c.", "Born charges in e, as means over directions: Rb +1.26, Zr +4.33, F −1.14 (principal values −1.84, −0.82 and −0.77).", "Static permittivity, with the ions free and the cell held: 9.98 in the plane of a and b and 10.0 along c, with a mean of 10.0. Of the 7.96 that the ions add to the mean, 4.47 comes from the vibration at 70 cm⁻¹ (kinetic energy 53% Rb, 35% F and 12% Zr) and 2.06 from that at 65 cm⁻¹ (54% Rb, 30% F and 16% Zr). No mean frequency of the polar vibrations is given, since the lowest vibration came out imaginary.", "Optical vibrations at Γ, without the longitudinal shift, in cm⁻¹: 19i, 59, 65 (×2), 65*, 70* (×2), 73 (×2), 137* (×2), 142, 172*, 218* (×2), 230 (×2), 248, 458 (×2), 485*, 494* (×2), 579. Those marked * are infrared-active. The lowest one's kinetic energy is 100% F, and the highest one's 100% F. With the field that a long polar wave brings, the polar vibrations reach 578 cm⁻¹ at most, so the highest frequency is still the 579 of one that isn't polar.", "The lowest frequency is too near zero to tell whether the crystal would distort, since for such a vibration a real one under 29 cm⁻¹ can't be told from an imaginary one."], "on_the_method": {"caveats": ["No mean frequency of the polar vibrations is given, since the lowest vibration came out imaginary.", "The lowest frequency is too near zero to tell whether the crystal would distort, since for such a vibration a real one under 29 cm⁻¹ can't be told from an imaginary one."]}}, "run_times": {"this_calculation": ["Our DFT code, PBE0 DFPT Γ-point phonons with their ground state (9 atoms, 80 k-points): 8.3 min on 32 vCPUs (Intel Xeon).", "Our DFT code, PBE0 single point (9 atoms, 18 k-points): 12 s on 16 vCPUs (Intel Xeon).", "Our DFT code, PBE0 DFPT permittivity and Born charges with their ground state (9 atoms, 18 k-points): 42 s on 16 vCPUs (Intel Xeon).", "Together these used 4.7 vCPU-hours."]}}